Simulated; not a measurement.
{"formula": "RbLiCl2", "space_group": "Cmcm", "property": "large polarons", "method": {"name": "r²SCAN+rVV10, by Fröhlich's model and Feynman's solution of it, from the band masses, the Born charges and the vibrations at Γ, with the response to a field in r²SCAN", "program": "dft", "known_error": "In our tests on six simple semiconductors and halides, the electrons' coupling lay within 20% of the value that follows from measurements in five (listed by Devreese, arXiv:cond-mat/0004497) and was half of it in CuCl (whose measured phonon we took from memory), and holes, edges of d or f bands and compounds of Pb, Bi or Po weren't tested."}, "notes": ["Masses are in electron masses, at the polar phonons' energy from each band edge, and α is the Fröhlich coupling. The model leaves out short-range forces, which can trap a carrier whatever its α.", "The remaining notes are on the crystal's structure and ground state.", "The gap of a halide in r²SCAN+rVV10 is typically 25 to 35% too narrow, by our tests."], "caution": "Some of these results are doubtful; see the notes after them.", "values": {"electron_frohlich_coupling": null, "electron_polaron_binding_meV": null, "electron_polaron_mass_m_e": null, "hole_frohlich_coupling": null, "hole_polaron_binding_meV": null, "hole_polaron_mass_m_e": null, "mean_longitudinal_polar_phonon_meV": null}, "structure": {"cell": {"a": 4.09, "b": 14.351, "c": 7.098}, "sites": [["Rb", "4c", 0, 0.3705, 0.25], ["Li", "4c", 0, 0.1046, 0.25], ["Cl", "4a", 0, 0, 0], ["Cl", "4c", 0, 0.6907, 0.25]], "relaxed_in": "r²SCAN+rVV10", "starting_structure": "a calculated one from the Materials Project"}, "ground_state": {"method": "r²SCAN+rVV10", "program": "dft", "energy_above_hull_meV_per_atom": 0, "magnetic_order": "none"}, "notes_on_the_results": {"notes": ["A polar vibration is so soft that the coupling depends on small errors in the forces. The lowest polar one lies at 32 cm⁻¹, and its kinetic energy is 74% Cl and 25% Rb. Adding (2.5 meV)² to the square of each vibration's energy changes the coupling by more than our limit of 8%.", "ε∞ is 2.42 and ε₀ is 7.73, and 1/ε∞ − 1/ε₀, as a mean over directions, is 0.269. The longitudinal polar modes that screen most lie between 5 and 51 meV. One mean stands for them only roughly. Of all this, only ε∞ counts as a value.", "Electrons, at Γ: the conductivity mass is 0.45, and α uses ⟨√m⟩² = 0.45. Summed over the polar modes, α is 5.21, and with a mean phonon of 19 meV the length √(ħ/2mω) is 20.9 Å. The polaron is bound by 110 meV, and its mass is 2.0. None of these numbers for the electrons counts as a value, since they rest on that soft vibration.", "Holes, at Γ: the conductivity mass is 1.6, and α uses ⟨√m⟩² = 3.3. Summed over the polar modes, α is 11.96, and with a mean phonon of 22 meV the length √(ħ/2mω) is 7.2 Å. The polaron is bound by 399 meV, and its mass is 13000. With the band's anisotropy, the coupling is taken to add to the polaron's mass as α = 25.78 would in a round band. By direction and band, the masses run from about 0.52 to 23 or more, so one mass stands for them only roughly. The polaron's binding and mass are unsure, since so strongly coupled a carrier may well trap itself and hop, which a large polaron's model doesn't describe. None of these numbers for the holes counts as a value, since they rest on that soft vibration."]}, "run_times": {"this_property": ["r²SCAN+rVV10 finite-difference Γ-point phonons with their ground state (8 atoms, 48 k-points): 17 s on 16 vCPUs (AMD EPYC).", "r²SCAN DFPT permittivity and Born charges with their ground state (8 atoms, 48 k-points, further k-points of its own for the field's response): 15 s on 4 vCPUs (AMD EPYC).", "r²SCAN+rVV10 single point with band energies, 2 runs (8 atoms, 48 k-points): 6 s (bands at 5 k-points) and 11 s (bands at 56 k-points) on 4 vCPUs (AMD EPYC).", "Together these used 6.7 vCPU-minutes."]}}